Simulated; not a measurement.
{"formula": "Ca3TaN3", "space_group": "Cmcm", "property": "core-level binding energy in X-ray photoemission", "of": {"line": "Ta 4f7/2"}, "method": {"name": "HSE06 without the valence electrons' spin–orbit coupling, with a core electron taken out of one atom in a supercell of 28 atoms, and the valence electrons relaxed (ΔSCF)", "program": "dft", "known_error": "In our tests without moments, this calculation in HSE06 put 15 measured lines of elements past Ti too low by 0.4 to 2.8 eV, so only differences between one element's crystals should be set against measurements."}, "notes": ["The hole leaves the supercell charged. The DFT code adds 0.34 eV for its periodic images, with the electrons' permittivity of 5.5 to 15.0 that it gives in r²SCAN.", "Counted from the valence band's top, an energy tells as much of that top as of the atom's charge, and a spectrum that is counted from the Fermi level would lie higher.", "By the DFT code's own estimate, its PAW data for the atom with the hole could move these energies by up to 0.25 eV.", "The energies are the calculation's own, with no measured line to set their scale. In the supercell, the DFT code's search for a lower state of the electrons was off. Satellites, vibrations and surfaces are left out."], "structure": {"cell": {"a": 8.738, "b": 10.627, "c": 5.146}, "sites": [["Ca", "4c", 0, 0.107, 0.25], ["Ca", "8g", 0.2194, 0.3889, 0.25], ["Ta", "4c", 0, 0.6918, 0.25], ["N", "4c", 0, 0.874, 0.25], ["N", "8g", 0.2032, 0.6174, 0.25]], "relaxed_in": "r²SCAN", "starting_structure": "a calculated one, made by putting other elements into a structure from the Materials Project or the Crystallography Open Database and relaxing it with the learned potential PET-OMat"}, "values": {"binding_energy_from_the_valence_band_top_eV": 22.3, "counted_from": "the valence band's top"}, "ground_state": {"method": "r²SCAN", "program": "dft", "energy_above_hull_meV_per_atom": 17, "magnetic_order": "none"}, "notes_on_the_results": {"notes": ["The same calculation in plain r²SCAN gives 23.05 eV. Part of that difference is the core's own, and alike in all of the element's crystals.", "The remaining notes are on the crystal's structure and ground state.", "At its size, the gap in r²SCAN is typically 20 to 40% too narrow, by our tests, and can be under half the real one."]}, "run_times": {"this_property": ["HSE06 single point (14 atoms, 32 k-points): 30 s on 16 vCPUs (Intel Xeon).", "r²SCAN DFPT permittivity and Born charges with their ground state (14 atoms, 128 k-points, 250-point k-mesh for the density and further k-points of its own for the field's response): 3.2 min on 16 vCPUs (Intel Xeon).", "pydefect, image-charge correction: 1 s on 4 vCPUs (AMD EPYC).", "HSE06 ΔSCF core-level binding energy from a ground state and a spin-polarised core-hole run (28 atoms, 16 k-points): 8.4 min on 16 vCPUs (Intel Xeon).", "r²SCAN single point (14 atoms, 32 k-points): 5 s on 4 vCPUs (AMD EPYC).", "r²SCAN ΔSCF core-level binding energy from a ground state and a spin-polarised core-hole run (28 atoms, 16 k-points): 26 s on 16 vCPUs (AMD EPYC).", "Together these used 3.3 vCPU-hours."]}}